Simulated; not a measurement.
{"formula": "Pb5SnS6", "space_group": "C2/m", "property": "relaxed structure and formation energy", "method": {"name": "r²SCAN+rVV10", "program": "dft"}, "notes": ["A learned potential took the relaxation's first steps, and DFT finished it. No distortion of lower symmetry was looked for, except any that an order of spins or orbitals brings, so the crystal may be unstable against one.", "The hull is built from a list of measured and predicted phases of these elements, in the same method. Most of those were relaxed by a learned potential and then loosely by DFT, which in a few left the potential's cell as it was.", "Without spin–orbit coupling, which lowers free atoms of Tl, Pb, Bi and Po, the cohesive energy is too high.", "A label such as Pb1 counts that element's sites, in the structure's order.", "The formation energy is relative to fcc Pb, grey Sn and orthorhombic S₈.", "Our list of phases has no other structure of this formula, so none was compared.", "Without spin–orbit coupling, the gap in r²SCAN+rVV10 of a compound of Pb, Bi or Po can be far wider than the real one, as it is in PbTe and Bi₂Te₃.", "With spin–orbit coupling a gap in r²SCAN+rVV10 is usually too narrow, so it needn't be nearer the real one than the gap without."], "caution": "Some of these results are doubtful; see the notes after them.", "values": {"formation_energy_eV_per_atom": -0.628, "energy_above_hull_meV_per_atom": 19, "cohesive_energy_eV_per_atom": 3.75, "band_gap_eV": 0.3, "gap_is_direct": true, "least_direct_gap_eV": 0.3, "density_g_per_cm3": 7.2, "volume_Å3_per_atom": 25.9, "magnetic_order": "none", "formation_energy_with_spin_orbit_eV_per_atom": -0.529, "band_gap_with_spin_orbit_eV": 0.0, "states_at_fermi_level_with_spin_orbit_per_eV_per_atom": null, "dimensions_of_bonding": 3, "is_polar": false, "nearest_neighbours_Å": {"Sn–S": 2.91, "Pb–S": 2.95}, "neighbours": {"Pb1": "6 S (4 at 2.96 and 2 at 2.99 Å) [PbS₆ octahedron]", "Pb2": "6 S (2 at 2.95, 2 at 2.96 and 2 at 3.00 Å) [PbS₆ octahedron]", "Pb3": "6 S (4 at 2.96 and 2 at 2.97 Å) [PbS₆ octahedron]", "Sn": "6 S (4 at 2.91 and 2 at 2.92 Å) [SnS₆ octahedron]", "S1": "1 Sn at 2.92 Å and 5 Pb (2 at 2.95, 2 at 2.97 and 1 at 2.99 Å)", "S2": "1 Sn at 2.91 Å and 5 Pb (4 at 2.96 and 1 at 3.00 Å)"}, "lowest_mixture_of_other_formulas": [{"formula": "PbS", "space_group": "Fm-3m", "share_of_atoms": 0.667, "formation_energy_eV_per_atom": -0.671, "structure_is_from": "the Materials Project"}, {"formula": "PbSnS2", "space_group": "Pmc2_1", "share_of_atoms": 0.333, "formation_energy_eV_per_atom": -0.598, "structure_is_from": "the Materials Project"}], "energy_above_that_mixture_meV_per_atom": 19}, "structure": {"cell": {"a": 7.249, "b": 12.552, "c": 7.246, "beta": 109.48}, "sites": [["Pb", "2a", 0, 0, 0], ["Pb", "4g", 0, 0.3328, 0], ["Pb", "4h", 0, 0.1667, 0.5], ["Sn", "2d", 0, 0.5, 0.5], ["S", "4i", 0.2548, 0, 0.7487], ["S", "8j", 0.2461, 0.3359, 0.7463]], "relaxed_in": "r²SCAN+rVV10", "before_relaxation": {"source": "a calculated one from the Alexandria database", "space_group": "C2/m", "cell": {"a": 7.318, "b": 12.674, "c": 7.319, "beta": 109.48}, "sites": [["Pb", "2a", 0, 0, 0], ["Pb", "4g", 0, 0.333, 0], ["Pb", "4h", 0, 0.1669, 0.5], ["Sn", "2d", 0, 0.5, 0.5], ["S", "4i", 0.2544, 0, 0.7484], ["S", "8j", 0.2463, 0.3358, 0.7466]]}}, "notes_on_the_results": {"notes": ["The values with spin–orbit coupling rest on a further run, with no atom moved. All the others leave it out. In our tests on four compounds of Pb, formation energies lay 0.12 eV per atom below measured enthalpies on average without the coupling, and 0.03 below with it. Its states at the Fermi level have no value with spin–orbit coupling, since the mesh of k-points doesn't resolve so few.", "With a gap as narrow as this crystal's, r²SCAN+rVV10 can put the wrong valley lowest, as it does in Ge.", "Through their 6 S, Pb1 and Pb2 each share edges with 10 Pb and 2 Sn, and corners with 4 Pb (Pb–S–Pb 178 to 179°) and 2 Sn. Through its 6 S, Pb3 shares edges with 9 Pb and 3 Sn, and corners with 6 Pb (Pb–S–Pb 178 to 179°). Through its 6 S, Sn shares edges with 12 Pb, and corners with 6 Pb.", "The relaxed crystal is itself among the listed phases, one from Alexandria.", "No moments survive from a start with parallel spins.", "The band gap is direct, at the zone-boundary point k = (0, 1, 0). The conduction bands are as low at Γ, to within 0.01 eV. Here k is in the reciprocal axes of the conventional cell.", "With spin–orbit coupling any gap is at most 0.05 eV."], "on_the_method": {"known_error": "On compounds with a large volume per atom in our tests, it missed measured formation enthalpies by 0.06 eV per atom and volumes by 1.7% on average. Its competing phases and elements may have used any of our builds. Put on one zero, their energies agreed within 0.13 meV per atom in nine of ten, but about one magnetic run in fifty ended in another state."}}, "run_times": {"relaxation_and_ground_state": ["The learned potential PET-MAD, first guess at the structure, which DFT may not use (12 atoms): 14 s on 4 vCPUs (AMD EPYC).", "r²SCAN+rVV10 single point, 4 runs (12 atoms): from 12 s (36 k-points, light settings) to 21 s (36 k-points, spin-polarised, light settings) on 4 vCPUs (Intel Xeon), summing to 64 s.", "r²SCAN+rVV10 relaxation, 2 runs (12 atoms): 6 s (5×5×5 k-mesh, 2 steps) and 8 s (63 k-points, 5 steps) on 16 vCPUs.", "r²SCAN+rVV10 single point with band energies, 2 runs (12 atoms, 80 k-points): 7 s (bands at 18 k-points) and 15 s (bands at 150 k-points) on 16 vCPUs (Intel Xeon).", "r²SCAN+rVV10+SOC single point with band energies (12 atoms, 36 k-points, bands at 8 k-points): 17 s on 16 vCPUs (Intel Xeon).", "r²SCAN+rVV10+SOC single point with density of states (12 atoms, 4×4×4 k-mesh, 8×8×8 k-mesh for the density of states): 2.0 min on 16 vCPUs (AMD EPYC).", "Together these used 52 vCPU-minutes."]}}